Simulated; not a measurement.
{"property": "adsorption energy", "adsorbate": "N2H4", "adsorbate_name": "hydrazine", "adsorbate_formula": "H4N2", "surface": "Ru(0001), with a quarter layer of O in hcp hollows (2×2)", "series": ["Adsorption of N2H4 on metals with adsorbed O, changing the metal, with its usual cover of O", "Adsorption of N2H4 on the metals, nitrides and oxides that meet in selective deposition, changing the surface", "Adsorption of N2H4 on Ru(0001), changing how the surface is ended"], "definition": "The energy of the slab with one adsorbate, less those of the relaxed clean slab and the free adsorbate, so that a negative one means binding. It has no zero-point, thermal or spin–orbit term.", "method": "Plane-wave PAW DFT, with a dipole correction and Gaussian smearing of 0.2 eV, extrapolated to none. r²SCAN+rVV10 relaxed the slabs at a cutoff of 570 eV with a shifted 2×2 mesh, and their energies are single points with a shifted 3×3 mesh. rev-vdW-DF2, vdW-DF2 and RPBE each relaxed the lowest structure and its references again, with no search of its own (so a looser form may be lower in it) and with the slab scaled to its own lattice, at 510 eV (570 for vdW-DF2). The free adsorbate is in a box, at Γ with 0.01 eV of smearing. The DFT code's cutoffs are the middle of a smooth edge, and its single points have its search for lower electronic states. The slab's runs have no spin.", "slab": "The slab was cut from the bulk crystal, with 4 atomic layers. The lowest 2 are held at the bulk's places. Its cell has 64 Ru and 4 O, and one adsorbate on one side, which is 0.99 per nm².", "search": "The learned potential PET-MAD with D3 and another learned potential proposed poses from 208 starts and 48 further moves. DFT took a few steps in 10 trials, and went on to relax 4. The search was for the whole molecule, and didn't look for its reactions, whose products may lie much lower. Starts were put in contact, so a barrier may lie between the gas and a structure here.", "known_errors": "This sort of face wasn't checked against measurements. On others r²SCAN+rVV10 mostly bound small adsorbates too strongly, with mean errors of 23% for atoms, radicals and CO on bare metals, 31% for other molecules there and 41% on bare conducting compounds. Against the RPA on its own structures, on Cu, Ru, Mo and TiN, r²SCAN+rVV10 bound molecules more strongly by 0.42 eV on average (44%, in 38 cases), and atoms and radicals by 0.45 eV (12%, in 17). rev-vdW-DF2 did so by 21% and 13%. In 70 random cases, two searches that were at least as thorough as this one differed by over 0.05 eV in five (by up to 1.2 eV, or about 50%), and in a sixth only one of them found a minimum with the molecule whole. So a lower structure is missed in a few per cent or more. In 25 cases, 1.3 to 2 times the area moved the energy by 0.02 eV on average (1%), and 0.19 at most. On ten metallic faces two more held layers moved CO's and O's energies by 0.06 eV on average (2%), and by 0.13 at most.", "adsorption_energy_eV": {"r²SCAN+rVV10": -1.84, "rev-vdW-DF2": -1.67, "vdW-DF2": -1.33, "RPBE": -0.91}, "agreement": "The 4 functionals agree on the sign. They span 0.93 eV, or 51% of r²SCAN+rVV10's value.", "log10_of_the_desorption_rate_per_s": {"about": "Only an estimate, which takes the binding energy for the barrier. Its prefactor of 1e15 per second is assumed, and could be off by two or three powers of ten. Each 0.1 eV of error in the energy is about another, and r²SCAN+rVV10 mostly binds too strongly, so the true rate is probably higher, and may lie outside the range. A reaction may come first.", "150 °C": {"r²SCAN+rVV10": -7, "range_over_the_functionals": [-7, 4]}, "300 °C": {"r²SCAN+rVV10": -1, "range_over_the_functionals": [-1, 7]}}, "in_r²SCAN+rVV10": {"geometry": {"about": "A bond here is a distance within 0.4 Å of the sum of two covalent radii, or 0.3 Å with H.", "binding": "1 of its N is bonded to 1 Ru of the surface. It donates 1 hydrogen bond.", "bonds_to_the_surface": {"adsorbate N (which had bonds to 2 H and 1 N) to surface Ru": {"ang": [2.18], "bond_index_ICOBI": [0.37]}}, "hydrogen_bonds_ang": [{"adsorbate N–H···O": 2.14}], "height_of_its_lowest_N_over_the_outermost_O_ang": 1.0, "its_most_changed_bonds_free_and_adsorbed_ang": {"N–N": [[1.434, 1.451]], "N–H": [[1.011, 1.02], [1.011, 1.019], [1.015, 1.02], [1.015, 1.019]]}, "angles_free_and_adsorbed_deg": {"at its bonded N": [[107.2, 107.5, 111.8], [105.5, 105.5, 106.4]]}, "largest_move_in_the_slab_but_for_H_ang": {"Ru": 0.06}, "shortest_distance_to_its_periodic_images_ang": 8.15}, "parts_of_the_energy_eV": {"straining_the_slab": 0.06, "straining_the_adsorbate": 0.14, "joining_the_two_in_those_shapes": -2.04}, "rVV10's_term_within_the_whole_eV": -0.3, "bader_charges_e": {"net_on_the_adsorbate's_atoms": 0.2, "at_its_closest_bonds_before_and_after": {"adsorbate N (which had bonds to 2 H and 1 N)": [-0.69, -0.73], "surface Ru": [-0.01, 0.14]}}, "dipole_of_the_free_adsorbate_debye": 1.91, "work_function_clean_and_covered_eV": [5.29, 4.83], "d_band_centre_of_the_clean_site_from_the_fermi_level_eV": {"Ru": -1.64}, "vibrations": {"about": "Harmonic and unscaled. The slab is fixed. Modes against the surface are rough, and those under 100 cm⁻¹ aren't listed.", "free_per_cm": [3555, 3549, 3451, 3439, 1686, 1671, 1332, 1302, 1119, 990, 799, 427], "adsorbed_per_cm": [3486, 3466, 3412, 3397, 1669, 1608, 1479, 1255, 1159, 1119, 933, 599, 400, 263, 216, 135, 119], "change_of_zero_point_energy_on_adsorption_eV": 0.09}, "other_relaxed_structures": [{"binding": "1 of its N is bonded to 1 Ru of the surface.", "closest_bonds": ["adsorbate N (which had bonds to 2 H and 1 N) to surface Ru, 2.18 Å"], "energy_from_the_same_zero_eV": -1.83}, {"binding": "2 of its N are each bonded to 1 Ru of the surface. It donates 1 hydrogen bond.", "closest_bonds": ["adsorbate N (which had bonds to 2 H and 1 N) to surface Ru, 2.19 Å", "adsorbate N (which had bonds to 2 H and 1 N) to surface Ru (which had 1 O among its neighbours), 2.23 Å"], "energy_from_the_same_zero_eV": -1.73}], "structure": {"about": "In Å, from the slab's nearest atom, with z along the outward normal.", "cell_ang": [[10.788, 0.0, 0.0], [-5.394, 9.343, 0.0], [0.0, 0.0, 24.0]], "adsorbate": ["N -2.87 1.70 1.00", "N -1.75 1.51 1.90", "H -3.59 1.03 1.29", "H -3.24 2.62 1.22", "H -1.09 2.25 1.66", "H -1.28 0.66 1.58"], "nearest_atoms_of_the_slab": ["O 0.00 0.00 0.00", "Ru -2.71 1.58 -1.17", "O -5.38 0.02 0.01", "O -2.71 4.66 0.01", "Ru -4.14 3.88 -1.16", "Ru 0.00 1.66 -1.15", "Ru -3.97 -0.82 -1.15", "Ru -1.43 -0.82 -1.15", "Ru -5.42 1.66 -1.15", "Ru -1.27 3.87 -1.15"]}}, "as_the_other_functionals_relaxed_it": {"rev-vdW-DF2": {"lattice_longer_by_percent": 0.5, "bond_from_its_N_to_Ru_ang": 2.19}, "vdW-DF2": {"lattice_longer_by_percent": 3.6, "bond_from_its_N_to_Ru_ang": 2.29}, "RPBE": {"lattice_longer_by_percent": 1.4, "bond_from_its_N_to_Ru_ang": 2.26}}, "orbital_levels_from_the_vacuum_eV": {"about": "An empty level within 1.2 eV of the vacuum is left out.", "r²SCAN+rVV10": {"free_adsorbate": {"highest_filled": -6.03}}}, "runs_below": "They are those on the slab with its adsorbate, and any that ran out of memory. The references' had like inputs, and are left out with their warnings. The first steps were stopped after six on purpose, which the DFT code can call a failure.", "run_times": ["relaxations with a learned potential, and not DFT (74 atoms): 25 s on one shared H100.", "search for poses with the learned potential PET-MAD-S 1.6.0 and D3 (74 atoms): 671 s on 16 vCPUs (AMD EPYC).", "r²SCAN+rVV10 first steps from several poses in the DFT code, 3 runs (74 atoms): 341 to 639 s each on 8 vCPUs (AMD EPYC).", "r²SCAN+rVV10 relaxation, 4 runs (74 atoms): 125 to 794 s each on 8 vCPUs (Intel Xeon).", "r²SCAN+rVV10 forces at displaced structures, for vibrations, in the DFT code (74 atoms): 3,268 s on 8 vCPUs (AMD EPYC).", "r²SCAN+rVV10 single point, 3 runs (74 atoms): 391 to 737 s each on 8 vCPUs (AMD EPYC).", "rev-vdW-DF2 relaxation (74 atoms): 130 s on 8 vCPUs (AMD EPYC).", "rev-vdW-DF2 single point (74 atoms): 98 s on 8 vCPUs (AMD EPYC).", "vdW-DF2 relaxation (74 atoms): 276 s on 8 vCPUs (AMD EPYC).", "vdW-DF2 single point (74 atoms): 134 s on 8 vCPUs (AMD EPYC).", "RPBE relaxation (74 atoms): 182 s on 8 vCPUs (AMD EPYC).", "RPBE single point (74 atoms): 109 s on 8 vCPUs (AMD EPYC)."]}